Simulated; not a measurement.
{"formula": "Na3Pu2SbTe6", "space_group": "C2/m", "property": "electric field gradients and quadrupole couplings", "method": {"name": "r²SCAN+rVV10", "program": "dft", "known_error": "In our tests on 74 crystals, none a known magnet or with a U, 83 quadrupole couplings lay typically 10% from the measured ones, but small ones can be far off, and in four salts with nearly degenerate d orbitals Fe's Mössbauer splittings were mostly 1.6 to 3 times too large."}, "notes": ["The gradients are for atoms at rest. Vzz is the tensor's principal value of largest size. A coupling is the size of eQVzz/h, for the isotope's tabulated quadrupole moment Q (Stone, IAEA, INDC(NDS)-0833, 2021). A site's number counts its element's sites in the structure's order.", "Spin–orbit coupling is left out, which can move the gradients at and beside Pu, Sb and Te. In our tests it moved some heavy elements' by next to nothing, and Bi's in Bi₂Se₃ by over half.", "The remaining notes are on the crystal's structure and ground state.", "A partly filled 5f shell has several states in r²SCAN, and a calculation can end in one that is up to 0.1 eV per atom above the lowest, with another gap and another ranking of the magnetic orders.", "Spin–orbit coupling, which is left out, splits the 5f bands of plutonium, and may change the band gap markedly.", "With moments on an open 5f shell, the gap in r²SCAN+rVV10 was typically one to two thirds of HSE06's in our tests, both without spin–orbit coupling, which may narrow them.", "r²SCAN+rVV10 can choose the wrong magnetic order, or give one to a crystal that really has none."], "caution": "The crystal's structure or ground state is in some doubt; see the notes after the results.", "values": {"sites": {"Na1": {"Vzz_1e21_V_per_m2": 0.39, "asymmetry": 0.27, "isotope": "23Na", "quadrupole_coupling_size_MHz": 0.977, "highest_NQR_line_MHz": 0.494}, "Na2": {"Vzz_1e21_V_per_m2": -0.142, "asymmetry": 0.38, "isotope": "23Na", "quadrupole_coupling_size_MHz": 0.358, "highest_NQR_line_MHz": 0.183}, "Pu": {"Vzz_1e21_V_per_m2": null}, "Sb": {"Vzz_1e21_V_per_m2": -3.95, "asymmetry": 0.07, "isotope": "121Sb", "quadrupole_coupling_size_MHz": 51.9, "highest_NQR_line_MHz": 15.6}, "Te1": {"Vzz_1e21_V_per_m2": 25.6, "asymmetry": 0.05}, "Te2": {"Vzz_1e21_V_per_m2": 24.4, "asymmetry": 0.02}}}, "structure": {"cell": {"a": 7.773, "b": 13.451, "c": 7.801, "beta": 109.34}, "sites": [["Na", "2a", 0, 0, 0], ["Na", "4g", 0, 0.3349, 0], ["Pu", "4h", 0, 0.1668, 0.5], ["Sb", "2d", 0, 0.5, 0.5], ["Te", "4i", 0.2517, 0, 0.7363], ["Te", "8j", 0.243, 0.3366, 0.7376]], "relaxed_in": "r²SCAN+rVV10", "starting_structure": "a calculated one from the Alexandria database"}, "ground_state": {"method": "r²SCAN+rVV10", "program": "dft", "energy_above_hull_meV_per_atom": 2, "magnetic_order": "ferrimagnetic"}, "notes_on_the_results": {"notes": ["In 10²¹ V/m², Vzz comes out as +5.89 (asymmetry 0.41) at Pu. That isn't given as a value, since the f shell may be partly filled, and this calculation can't be relied on for which of its orbitals are filled.", "Among the atoms of Sb, Vzz lies along 2 different directions.", "By Löwdin's projections, Sb's p orbital along the axis of Vzz holds 0.88 electrons, and the two across it 0.83 each on average. These counts move charge from anions to cations, so they compare only between sites with like neighbours, and to about 0.03 electron. In our tests an imbalance of under 0.2 electron followed the gradient poorly.", "The gradients are those of the magnetic state, whose order, uneven filling of the orbitals or slight distortion can give a site a gradient or an asymmetry that the structure's symmetry forbids. Where it makes a site's atoms differ, the largest is given. Vzz runs from +0.21 to +0.39 at Na1, from +23.6 to +25.6 at Te1 and from +23.3 to +24.4 at Te2. An NQR line leaves out the hyperfine field of that order, which would split it.", "The remaining notes are on the crystal's structure and ground state.", "The ground state's moments on plutonium are the spins alone, without the orbital moments that spin–orbit coupling brings. The real moments on plutonium, and their order, may be quite different, or they may vanish.", "Its opposed Pu moments are equal, as in an antiferromagnet, and it counts as ferrimagnetic only because the cell that was calculated lacks the symmetry that relates their sites in the structure that is given.", "In its magnetic order, a distortion shifts atoms by up to 0.03 Å, which is averaged out in the structure that is given."]}, "run_times": {"this_property": ["r²SCAN+rVV10 single point with electric field gradients (48 atoms, 36 k-points, spin-polarised): 48 min on 32 vCPUs (Intel Xeon).", "r²SCAN+rVV10 single point, with its SCF unconverged (48 atoms, 36 k-points, spin-polarised): 50 min on 16 vCPUs (Intel Xeon).", "r²SCAN+rVV10 single point (48 atoms, 36 k-points, spin-polarised): 48 min on 32 vCPUs (Intel Xeon).", "Together these used 64 vCPU-hours."]}}